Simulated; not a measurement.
{"material": "rutile TiO₂ with 2 Y for Ti and 1 Mo for Ti in 16 formula units, in the lowest arrangement found, stress-free", "wanted": "its energy against competing phases", "series": ["rutile TiO₂ with 2 Y for Ti in 16 formula units, made neutral, in the lowest arrangement found, stress-free: what makes it neutral changes", "rutile TiO₂ with n times 2 Y for Ti and 1 Mo for Ti, in the lowest arrangement found, stress-free: the share changes", "rutile TiO₂ with 2 M for Ti and 1 Mo for Ti in 16 formula units, in the lowest arrangement found, stress-free: M changes", "rutile TiO₂ with 2 Y for Ti and 1 M for Ti in 16 formula units, in the lowest arrangement found, stress-free: M changes"], "method": "Plane-wave PAW DFT in VASP 6.6.1 (a patched build, r10 and r13), at 0 K and without spin, in a neutral periodic cell, Ti₁₃Y₂MoO₃₂. It has a cutoff of 600 eV, mostly the GW potentials, a correction for Pulay stress, and 8 k-points, moved a quarter of a step off Γ. The learned potential PET-MAD relaxed all 27 distinct arrangements of the added and missing atoms. It then searched for distortions from 201 shaken starts, and PBEsol relaxed its lowest 6 minima and went on from the lowest. The arrangements had two searches, of which the second and longer favoured symmetric ones, and replaced the first only if PBEsol put it 3 meV per formula unit lower. As the cell repeats, its added Y and Mo atoms form endless rows of sites under 4.7 Å apart. Each functional relaxed the atoms and the lattice itself, and went on downhill wherever a vibration at Γ was unstable, alone or with a strain, whose stiffness was taken from the learned potential. So only distortions with this cell's period were tried. Each other phase has its own search and relaxations, in a cell and on a k-mesh of its own. The α-PbO₂-type cell had no test of its vibrations in DFT. Since the functionals then had different forms of the anatase cell, r²SCAN+rVV10, PBEsol and the LDA each relaxed another functional's form too. That gave no minimum of this phase over 0.5 meV per formula unit below the one that each functional already had, which may be such a form itself. HSE06's energies are for the r²SCAN+rVV10 structures, as PBEsol's on a fine k-mesh plus the hybrid's change from it on a coarse one.", "definitions": "A formula unit is that of the undoped host, TiO₂, with its share of any added or missing atoms. Energies have no zero-point or thermal part, and no surfaces. A cell's framework is the bonds of the cations on Ti's sites, up to 1.3 times each one's mean length. The cell counts as its phase while it keeps most of the ideal framework's bonds, gains few others, and keeps roughly its shape, so it may be tilted, distorted, or rebuilt around a dopant. Coordinations are Hoppe's effective ones.", "known_errors": ["Against measurements, where the first method is judged by marks that were set beforehand.", "The enthalpy from undoped rutile to anatase, brookite and α-PbO₂-type TiO₂, in r²SCAN+rVV10, PBEsol, the LDA and HSE06: 3 changes are off by 169%, 287%, 240% and 305% of their mean size (mark 50%); the sign is right in 0, 0, 0 and 0 of 3 (mark 100%). That misses.", "Every method here puts undoped anatase, brookite and α-PbO₂-type TiO₂ below rutile, though all three are measured to lie above it.", "In four cases, finer k-meshes moved these energies by up to 1.5 meV per formula unit (6% of that difference), and HSE06's by up to 4 meV (1% of that one).", "A doped cell is one arrangement, and not an average over them. So the arrangement, and the cell's shape, can decide the sign of a change, and of a trend with the share.", "The learned potential slightly favours polar forms. Of the first 135 cells that were searched again from another seed, two ended lower, by 1 and 4 meV per formula unit. "], "doubts": ["Some of these results are doubtful; see the notes after them."], "the anatase phase's energy over the rutile one's, in meV per formula unit": {"r²SCAN+rVV10": 11.8, "PBEsol": -48.4, "LDA": -13.6, "HSE06": -89.3, "methods_agree_on_the_sign": "no"}, "the α-PbO₂-type phase's energy over the rutile one's, in meV per formula unit": {"r²SCAN+rVV10": -89.5, "PBEsol": -74.2, "LDA": -84.8, "HSE06": -70.1, "methods_agree_on_the_sign": "yes"}, "changes": {"from": "rutile TiO₂, stress-free", "the anatase phase's energy over the rutile one's, in meV per formula unit": {"r²SCAN+rVV10": 16.1, "PBEsol": 14.4, "LDA": 21.0, "HSE06": 2.0, "methods_agree_on_the_sign": "yes"}, "the α-PbO₂-type phase's energy over the rutile one's, in meV per formula unit": {"r²SCAN+rVV10": -62.9, "PBEsol": -51.8, "LDA": -56.3, "HSE06": -63.9, "methods_agree_on_the_sign": "yes"}}, "each_phase_in_r²SCAN+rVV10": {"rutile": {"space_group": "P1", "a_b_c_A": [4.63, 4.658, 3.037], "volume_per_formula_unit_A3": 32.75, "mean_bond_A_and_coordination": {"Ti": [1.947, 5.6], "Y": [2.217, 6.0], "Mo": [1.878, 5.3]}, "framework's_bonds": {"ideal": 96, "lost": 0, "new": 1}, "largest_shift_from_an_ideal_site_A": 0.41, "HSE06_gap_eV": 3.08}, "anatase": {"space_group": "P1", "a_b_c_A": [3.837, 3.781, 10.02], "volume_per_formula_unit_A3": 36.35, "mean_bond_A_and_coordination": {"Ti": [1.938, 5.6], "Mo": [1.871, 5.3], "Y": [2.208, 5.8]}, "framework's_bonds": {"ideal": 96, "lost": 2, "new": 0}, "largest_shift_from_an_ideal_site_A": 0.7, "HSE06_gap_eV": 3.44}, "α-PbO₂-type": {"space_group": "P1", "a_b_c_A": [4.63, 5.536, 4.986], "volume_per_formula_unit_A3": 31.93, "mean_bond_A_and_coordination": {"Y": [2.259, 6.4], "Ti": [1.937, 5.3], "Mo": [1.845, 4.7]}, "framework's_bonds": {"ideal": 96, "lost": 0, "new": 4}, "largest_shift_from_an_ideal_site_A": 0.53, "HSE06_gap_eV": 3.73}}, "notes_on_the_results": {"doubts": ["The rutile cell is partly rebuilt, since its framework has 1 bond that the ideal phase lacks.", "The anatase cell ends in another form in the LDA than in r²SCAN+rVV10 and PBEsol, so their values are for different structures, in which some distances differ by about 0.6 Å or more, even at one volume.", "The α-PbO₂-type cell is partly rebuilt, since its framework has 4 bonds that the ideal phase lacks."]}, "run_times": ["a search with the learned potential PET-MAD, 3 runs (48 atoms): 281 to 447 s each on 16 vCPUs (AMD EPYC, Intel Xeon).", "a search with the learned potential PET-MAD, 3 runs (48 atoms): 315 to 450 s each on 32 vCPUs (AMD EPYC, Intel Xeon).", "PBEsol relaxation in VASP, 20 runs (48 atoms): 118 to 1,345 s each on 32 vCPUs (AMD EPYC, Intel Xeon).", "PBEsol forces on displaced atoms in VASP, 35 runs (48 atoms): 1,197 to 3,736 s each on 32 vCPUs (AMD EPYC, Intel Xeon).", "r²SCAN+rVV10 relaxation in VASP, 6 runs (48 atoms): 454 to 1,579 s each on 32 vCPUs (AMD EPYC, Intel Xeon).", "PBEsol permittivity and Born charges by perturbation theory in VASP, 3 runs (48 atoms): 1,488 to 5,626 s each on 32 vCPUs (AMD EPYC).", "r²SCAN+rVV10 forces on displaced atoms in VASP, 19 runs (48 atoms): 917 to 2,540 s each on 32 vCPUs (AMD EPYC, Intel Xeon).", "LDA relaxation in VASP, 6 runs (48 atoms): 198 to 1,316 s each on 32 vCPUs (AMD EPYC, Intel Xeon).", "LDA forces on displaced atoms in VASP, 14 runs (48 atoms): 145 to 2,296 s each on 32 vCPUs (AMD EPYC, Intel Xeon).", "r²SCAN+rVV10 relaxation under constant forces in VASP, 11 runs (48 atoms): 1,686 to 3,723 s each on 32 vCPUs (AMD EPYC, Intel Xeon).", "r²SCAN+rVV10 levels on a fine mesh in VASP (48 atoms): 1,806 s on 32 vCPUs (AMD EPYC).", "PBEsol relaxation under constant forces in VASP, 5 runs (48 atoms): 1,058 to 1,345 s each on 32 vCPUs (AMD EPYC, Intel Xeon).", "PBEsol levels on a fine mesh in VASP, 4 runs (48 atoms): 1,007 to 1,737 s each on 32 vCPUs (AMD EPYC).", "LDA permittivity and Born charges by perturbation theory in VASP (48 atoms): 2,886 s on 32 vCPUs (AMD EPYC).", "LDA relaxation under constant forces in VASP, 5 runs (48 atoms): 376 to 1,311 s each on 32 vCPUs (AMD EPYC).", "LDA levels on a fine mesh in VASP (48 atoms): 896 s on 32 vCPUs (AMD EPYC).", "HSE06 single point in VASP, 3 runs (48 atoms): 1,298 to 2,046 s each on 32 vCPUs (AMD EPYC, Intel Xeon).", "dielectric-dependent hybrid single point in VASP (48 atoms): 1,370 s on 32 vCPUs (Intel Xeon)."]}